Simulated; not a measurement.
{"formula": "Sr3NiPtO6", "space_group": "R-3c", "property": "Bader charges", "method": {"name": "r²SCAN+U (U = 2.4 eV on Ni), with Bader's analysis of the density", "program": "our DFT code", "known_error": "In our tests on over 100 crystals, our DFT code's and VASP's mean charges of an element differed by 0.01 e in the median, and by about 0.3 e at most, in perchlorates, where our DFT code's match a calculation with all the electrons."}, "notes": ["A Bader charge is not an oxidation state: in a salt it's usually smaller, and in an alloy it also counts how the atoms share the space.", "Our own script averages the atoms' charges, and gives any maximum of the density on a bond between two like atoms of a non-metal or metalloid to those atoms.", "The values leave out spin–orbit coupling.", "The remaining notes are on the crystal's structure and ground state.", "In our tests on oxides of divalent Mn or Ni, the gap in r²SCAN with a U was mostly too narrow, by up to 1.8 eV.", "With spin–orbit coupling a gap in r²SCAN+U is usually too narrow, so it needn't be nearer the real one than the gap without.", "r²SCAN+U can choose the wrong magnetic order, or give one to a crystal that really has none."], "caution": "The crystal's structure or ground state is in some doubt; see the notes after the results.", "structure": {"cell": {"a": 9.589, "c": 11.201}, "sites": [["Sr", "18e", 0.3649, 0, 0.25], ["Ni", "6a", 0, 0, 0.25], ["Pt", "6b", 0, 0, 0], ["O", "36f", 0.0257, 0.1744, 0.3852]], "relaxed_in": "r²SCAN+U (U = 2.4 eV on Ni)", "starting_structure": "a calculated one from the Materials Project"}, "values": {"mean_charges_e": {"Sr": 1.6, "Ni": 1.23, "Pt": 1.45, "O": -1.25}, "mean_basin_volumes_Å3": {"Sr": 15.9, "Ni": 10.8, "Pt": 11.8, "O": 13.1}}, "ground_state": {"method": "r²SCAN+U", "program": "our DFT code", "energy_above_hull_meV_per_atom": 0, "magnetic_order": "ferromagnetic", "kind_of_order_is_decided_in_this_method": false}, "notes_on_the_results": {"notes": ["The remaining notes are on the crystal's structure and ground state.", "The magnetic order is undecided, since the lowest states are too close to rank with confidence.", "The gap depends on the order: in r²SCAN+U and on the same k-points, another state, with opposed spins and no net moment, has a gap that is 0.13 eV wider."]}, "run_times": {"this_property": ["Our DFT code, r²SCAN+U single point with Bader charges (22 atoms, 128 k-points, spin-polarised): 24 s on 16 vCPUs (AMD EPYC)."]}}